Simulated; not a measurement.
{"formula": "Sr5OS4", "space_group": "I4", "property": "orbital make-up of the electronic states", "method": {"name": "r²SCAN+rVV10, with Löwdin's projections of the states", "program": "our DFT code", "known_error": "In our tests on 61 crystals, our DFT code and VASP agreed within 0.05 eV on a centre and 1 point on a share nine times in ten, but another choice of orbitals often changes a share by 10 to 60% of itself, and typically moves a centre by 0.1 eV, or by 0.3 for an early metal's d and 0.7 for a metal's p."}, "notes": ["Our DFT code projects the states on free atoms' orbitals, made orthogonal by Löwdin's method, and our own script averages over energy, so counts and shares are approximate.", "A shell's centre is the mean energy of the middle 80% of its filled states, over all its element's atoms, and its marks are the means around their 10% and 90% points. Its count includes its share of the bonds, so a formally empty shell has one too.", "What a shell has below the lowest energy that is counted, as in the 2s bands of N, O and F, is left out, so its count can be short.", "Energies are from the valence-band top, and states are counted down to −12 eV. A shell may have gaps between its marks, so its centre is a mean and needn't be a level. Weight in a distant band can pull a mark far out, and the centre too.", "The shares of the highest filled and the lowest empty state are means over any states that are degenerate with them. Those within 0.3 eV can differ, since a flatter band nearby can outweigh that state.", "The rest of the states lies in shells that aren't named, such as most elements' outer s, or in no orbital, as between the atoms. Most metals' empty p shells aren't projected on, so their neighbours' counts and shares take in part of that weight.", "The empty d shell of Sr is projected on for the shares, and not for the counts.", "The d shell of Sr is wide enough to take in part of the neighbours' states, so its weight in the filled states can be too high.", "The remaining notes are on the crystal's structure and ground state.", "The gap in r²SCAN+rVV10 is typically 20 to 30% too narrow, by our tests."], "structure": {"cell": {"a": 9.22, "c": 5.959}, "sites": [["Sr", "2a", 0, 0, 0], ["Sr", "8c", 0.0906, 0.2784, 0.4559], ["O", "2a", 0, 0, 0.415], ["S", "8c", 0.0955, 0.2992, 0.9536]], "relaxed_in": "r²SCAN+rVV10", "starting_structure": "a calculated one from the Alexandria database"}, "values": {"filled_shells": {"O 2p": {"electrons_per_atom": 5.4, "centre_eV": -0.96, "lower_mark_eV": -1.5, "upper_mark_eV": -0.7}, "S 3p": {"electrons_per_atom": 5.4, "centre_eV": -1.09, "lower_mark_eV": -2.0, "upper_mark_eV": -0.4}}, "shares_within_0.3_eV_of_the_valence_band_top_percent": {"S 3p": 88, "Sr 4d": 5, "O 2p": 5, "the rest": 2}, "shares_within_0.3_eV_of_the_conduction_band_bottom_percent": {"Sr 4d": 94, "S 3p": 2, "O 2p": 1, "the rest": 3}, "shares_of_the_highest_filled_state_percent": {"S 3p": 91, "O 2p": 6, "Sr 4d": 1, "the rest": 2}, "shares_of_the_lowest_empty_state_percent": {"Sr 4d": 95, "O 2p": 1, "S 3p": 1, "the rest": 3}}, "ground_state": {"method": "r²SCAN+rVV10", "program": "our DFT code", "energy_above_hull_meV_per_atom": 81, "magnetic_order": "none"}, "run_times": {"this_property": ["Our DFT code, r²SCAN+rVV10 single point with density of states, 2 runs (10 atoms, 5×5×5 k-mesh, 11×11×11 k-mesh for the density of states): 38 to 40 s each on 16 vCPUs (AMD EPYC).", "Of these, the runs added for the analysis of the shells (methods run: r²SCAN+rVV10) used 11 vCPU-minutes.", "Of these, the runs added for the analysis of the band edges (methods run: r²SCAN+rVV10) used 10 vCPU-minutes.", "A calculation may also rest on runs that weren't added for it."]}}